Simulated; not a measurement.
{"formula": "Cd3As2", "space_group": "I4_1/acd", "property": "relaxed structure and ground state", "method": {"name": "PBE", "program": "VASP 6.6.1", "in_general": "The crystal is relaxed with density functional theory in VASP, a plane-wave PAW code, using PBE, a GGA functional, with spin. DFT starts from a learned potential's guess (PET-MAD or PET-OMat) where that lies near the starting structure, and from the starting structure too where the guess goes far. A few collinear magnetic orders are tried wherever a moment survives, and the relaxation keeps the starting symmetry unless such an order lowers it. All this is at 0 K, for perfectly ordered crystals, without zero-point energy, spin–orbit coupling, a Hubbard U or long-range dispersion forces. VASP gives the energies, forces and stresses, and our own optimiser moves the atoms and the cell, with the stress corrected for the finite cutoff."}, "structure": {"origin_choice": 2, "cell": {"a": 12.873, "c": 25.946}, "sites": [["Cd", "32g", 0.1075, 0.139, 0.3225], ["Cd", "32g", 0.119, 0.1037, 0.0624], ["Cd", "32g", 0.118, 0.1102, 0.6973], ["As", "16d", 0, 0.25, 0.2502], ["As", "16e", 0.241, 0, 0.25], ["As", "32g", 0.0072, 0.0039, 0.6269]], "relaxed_in": "PBE", "starting_structure": "a measured one from the Crystallography Open Database", "before_relaxation": {"space_group": "I4_1/acd", "origin_choice": 2, "cell": {"a": 12.633, "c": 25.427}, "sites": [["Cd", "32g", 0.1078, 0.1383, 0.3225], ["Cd", "32g", 0.1188, 0.1061, 0.0625], ["Cd", "32g", 0.1196, 0.1105, 0.6975], ["As", "16d", 0, 0.25, 0.2507], ["As", "16e", 0.2392, 0, 0.25], ["As", "32g", 0.0079, 0.004, 0.6268]]}}, "values": {"volume_Å3_per_atom": 26.87, "density_g_per_cm3": 6.02, "formation_energy_eV_per_atom": -0.106, "band_gap_eV": 0.0, "magnetic_order": "none"}, "measured": ["Measured at 100 K: a = 12.633 Å and c = 25.427 Å (Ali et al., Inorganic Chemistry, 2014; COD 4337945). The relaxed volume is 6.0% larger. In the measured cell, the relaxed fractional coordinates put every atom within 0.04 Å of its measured place."], "notes_on_the_results": {"notes": ["Relaxed Cd₃As₂: space group I4_1/acd, 80 atoms in the primitive cell, 26.87 Å³ per atom, 6.02 g/cm³", "Neighbours: Cd1 has 4 As (3 at 2.70 to 2.73 and 1 at 3.11 Å) [CdAs₄ tetrahedron, uneven bonds, angles 100 to 118°]. Cd2 has 4 As at 2.64 to 3.01 Å and 5 Cd at 3.29 to 3.54 Å [CdAs₄ tetrahedron, uneven bonds, angles 99 to 124°]. Cd3 has 4 As (3 at 2.68 to 2.72 and 1 at 3.06 Å) and 2 Cd at 3.36 and 3.42 Å [CdAs₄ tetrahedron, uneven bonds, angles 98 to 118°]. As1 has 6 Cd (2 at 2.72, 2 at 2.73 and 2 at 2.92 Å). As2 has 6 Cd (2 at 2.64, 2 at 2.68 and 2 at 3.11 Å). As3 has 6 Cd at 2.66 to 3.06 Å.", "Formation energy: −0.106 eV per atom, from hcp Cd (space group P6_3/mmc) and grey As (space group R-3m).", "Magnetism: no moments. No lower state came from starting with parallel spins.", "Band gap (PBE): none, or under 0.05 eV, as the valence and conduction bands touch or nearly do. The density of states at the Fermi level, averaged over about 0.1 eV, is under 0.02 per eV per atom."]}, "run_times": {"this_calculation": ["The learned potential PET-MAD, first guess at the structure, which DFT may not use (80 atoms): 16 s on 4 vCPUs (AMD EPYC).", "VASP, PBE single point, 4 runs (80 atoms): from 27 min (16 k-points, light settings) to 50 min (16 k-points, spin-polarised, light settings) on 32 vCPUs, summing to 2.9 h.", "The learned potential PET-OMat, finite-difference Hessian to precondition DFT's relaxation (80 atoms): 14 s on 4 vCPUs (AMD EPYC).", "VASP, PBE relaxation (80 atoms, 16 k-points, 4 steps): 2.6 h on 32 vCPUs (Intel Xeon).", "VASP, PBE single point with band energies (80 atoms, 3×3×3 k-mesh, bands at 34 k-points): 3.0 h on 32 vCPUs (AMD EPYC).", "Together these used 268 vCPU-hours."]}}